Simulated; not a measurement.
{"formula": "MoFe2", "space_group": "P6_3/mmc", "property": "Bader charges", "method": {"name": "r²SCAN, with Bader's analysis of the density", "program": "our DFT code", "known_error": "In our tests on over 100 crystals, our DFT code's and VASP's mean charges of an element differed by 0.01 e in the median, and by about 0.3 e at most, in perchlorates, where our DFT code's match a calculation with all the electrons."}, "notes": ["A Bader charge is not an oxidation state: in a salt it's usually smaller, and in an alloy it also counts how the atoms share the space.", "Our own script averages the atoms' charges, and gives any maximum of the density on a bond between two like atoms of a non-metal or metalloid to those atoms.", "Electrons between the atoms, as in an electride, count as an atom's unless the density has a maximum there.", "The remaining notes are on the crystal's structure and ground state.", "r²SCAN puts the magnetic metals Cr, Fe and Co too low in energy beside many of their compounds, so one that has been made can seem unstable, most of all where that element is among its competing phases.", "r²SCAN can give a metal moments that are too large, or that the real one lacks, and can choose the wrong order."], "values": {"mean_charges_e": {"Mo": 0.32, "Fe": -0.16}, "mean_basin_volumes_Å3": {"Mo": 15.7, "Fe": 11.7}}, "structure": {"cell": {"a": 4.804, "c": 7.828}, "sites": [["Mo", "4f", "1/3", "2/3", 0.0607], ["Fe", "2a", 0, 0, 0], ["Fe", "6h", 0.8304, 0.6608, 0.25]], "relaxed_in": "r²SCAN", "starting_structure": "a calculated one from the Materials Project"}, "ground_state": {"method": "r²SCAN", "program": "our DFT code", "energy_above_hull_meV_per_atom": 141, "magnetic_order": "ferromagnetic"}, "run_times": {"this_property": ["Our DFT code, r²SCAN single point with Bader charges (12 atoms, 700 k-points, spin-polarised): 22 s on 16 vCPUs (AMD EPYC)."]}}